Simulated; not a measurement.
{"formula": "TlTcHBr6", "space_group": "P1", "property": "effective masses", "method": {"name": "r²SCAN+rVV10 without spin–orbit coupling or phonons, as the bare bands' conductivity masses, averaged over each edge's carriers at 300 K", "program": "The DFT code and BoltzTraP2 26.3.1"}, "notes": ["A carrier's mass is the harmonic mean over directions.", "The distance to the next band is the least at one k-point, among the states within 0.1 eV of the edge.", "Spin–orbit coupling on its heavy atoms can change the masses markedly.", "The moments are held in their order, which a real crystal may have lost at 300 K. Another order, even of nearly the same energy, can halve or double a heavy mass.", "Values are capped at 50 mₑ. A heavier mass is only rough, and the interpolation's noise can make it far too light.", "The remaining notes are on the crystal's structure and ground state.", "Without a U, the gap in r²SCAN+rVV10 of a compound with moments on an open d shell can be several times too narrow.", "r²SCAN+rVV10 can choose the wrong magnetic order, or give one to a crystal that really has none."], "caution": "Some of these results are doubtful; see the notes after them.", "values": {"electron_mass_mₑ": 7.4, "electron_masses_by_direction_mₑ": {"along b": 2.9, "at 4° from [1−11]": 21, "at 9° from [10−1]": "over 50"}, "electron_density_of_states_mass_mₑ": 7.2, "effective_density_of_conduction_states_at_300_K_per_cm3": 4.9e+20, "distance_to_the_next_conduction_band_of_its_spin_eV": 0.09, "hole_mass_mₑ": 6.0, "hole_masses_by_direction_mₑ": {"at 19° from the normal to the ac plane": 3.1, "at 15° from c": 8.1, "at 15° from a": 18}, "hole_density_of_states_mass_mₑ": 7.4, "effective_density_of_valence_states_at_300_K_per_cm3": 5e+20, "distance_to_the_next_valence_band_of_its_spin_eV": 0.04}, "structure": {"cell": {"a": 6.481, "b": 7.111, "c": 7.404, "alpha": 60.73, "beta": 78.55, "gamma": 63.76}, "sites": [["Tl", "1a", 0, 0, 0], ["Tc", "1a", 0.1886, 0.215, 0.3736], ["H", "1a", 0.6971, 0.1975, 0.3914], ["Br", "1a", 0.4169, 0.8952, 0.6993], ["Br", "1a", 0.4272, 0.4437, 0.2978], ["Br", "1a", 0.4526, 1.002, 0.1754], ["Br", "1a", 0.9077, 0.4376, 0.5564], ["Br", "1a", 0.9424, 0.9735, 0.4783], ["Br", "1a", 0.9561, 0.5153, 0.0457]], "relaxed_in": "r²SCAN+rVV10", "starting_structure": "a calculated one from the Alexandria database"}, "ground_state": {"method": "r²SCAN+rVV10", "program": "dft", "energy_above_hull_meV_per_atom": 52, "magnetic_order": "antiferromagnetic"}, "notes_on_the_results": {"notes": ["Electrons: 2.90 mₑ along b, 20.9 at 4° from [1−11] and 75 at 9° from [10−1], with a harmonic mean of 7.38. Their density-of-states mass, with all bands and valleys, is 7.20 mₑ. At the edge's own wavevector, the next band of its spin lies 0.17 eV higher. Among the states within 0.1 eV of the edge, that vertical distance falls to about 0.09 eV.", "The magnetic cell is twice as large as the crystal's primitive cell. That folds the bands, so the next band can be the same one, brought from another wavevector.", "The remaining notes are on the crystal's structure and ground state.", "The crystal's relaxation moved far from the starting structure.", "The crystal's strongest bonds, judged by their lengths, formed layers before its relaxation, and now form a three-dimensional network."], "on_the_method": {"known_error": "We have no test on magnets or on bands as narrow as its electrons' and holes', whose masses depend strongly on the functional, and whose real carriers often hop as small polarons."}}, "run_times": {"this_property": ["r²SCAN+rVV10 single point with band energies, 6 runs (18 atoms, 90 k-points, spin-polarised): from 38 s (bands at 75 k-points) to 3.0 min (bands at 320 k-points) on 16 vCPUs, summing to 11 min.", "BoltzTraP2, band interpolation and Boltzmann transport (18 atoms, 16 bands, 387 irreducible k-points): 7 s on 4 vCPUs (AMD EPYC).", "Together these used 2.8 vCPU-hours."]}}